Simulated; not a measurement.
{"formula": "ScHf3Mn8", "space_group": "Cm", "property": "Bader charges", "method": {"name": "r²SCAN, with Bader's analysis of the density", "program": "our DFT code", "known_error": "In our tests on over 100 crystals, our DFT code's and VASP's mean charges of an element differed by 0.01 e in the median, and by about 0.3 e at most, in perchlorates, where our DFT code's match a calculation with all the electrons."}, "notes": ["Sites are numbered by element in the order of the structure's list, and are given only where an element's atoms differ by 0.05 e or more.", "A Bader charge is not an oxidation state: in a salt it's usually smaller, and in an alloy it also counts how the atoms share the space.", "Our own script averages the atoms' charges, and gives any maximum of the density on a bond between two like atoms of a non-metal or metalloid to those atoms.", "Electrons between the atoms, as in an electride, count as an atom's unless the density has a maximum there.", "The values leave out spin–orbit coupling.", "The remaining notes are on the crystal's structure and ground state.", "r²SCAN can give a metal moments that are too large, or that the real one lacks, and can choose the wrong order.", "r²SCAN's large moments on Mn made several metals' volumes over 5% too large in our tests."], "caution": "The crystal's structure or ground state is in some doubt; see the notes after the results.", "values": {"mean_charges_e": {"Sc": 1.46, "Hf": 1.12, "Mn": -0.6}, "charges_of_unlike_sites_e": {"Hf1": 1.11, "Hf2": 1.15, "Hf3": 1.1, "Mn1": -0.6, "Mn2": -0.64, "Mn3": -0.61, "Mn4": -0.54, "Mn5": -0.61, "Mn6": -0.6}, "mean_basin_volumes_Å3": {"Sc": 11.3, "Hf": 16.4, "Mn": 16.5}}, "structure": {"cell": {"a": 8.781, "b": 5.214, "c": 8.935, "beta": 109.5}, "sites": [["Sc", "2a", 0, 0, 0], ["Hf", "2a", 0.1221, 0, 0.3795], ["Hf", "2a", 0.4945, 0, 0.4994], ["Hf", "2a", 0.617, 0, 0.8738], ["Mn", "2a", 0.0428, 0, 0.6881], ["Mn", "2a", 0.3085, 0, 0.9381], ["Mn", "2a", 0.5759, 0, 0.1878], ["Mn", "2a", 0.8071, 0, 0.4375], ["Mn", "4b", 0.2938, 0.2497, 0.6895], ["Mn", "4b", 0.3259, 0.2509, 0.1864]], "relaxed_in": "r²SCAN", "starting_structure": "a calculated one from the Alexandria database"}, "ground_state": {"method": "r²SCAN", "program": "our DFT code", "energy_above_hull_meV_per_atom": 36, "magnetic_order": "ferrimagnetic", "kind_of_order_is_decided_in_this_method": false}, "notes_on_the_results": {"notes": ["The remaining notes are on the crystal's structure and ground state.", "The crystal's relaxation began in space group R3m with 12 atoms in the primitive cell, and didn't keep that symmetry.", "The magnetic order is undecided, since the lowest states are too close to rank with confidence."]}, "run_times": {"this_property": ["Our DFT code, r²SCAN single point with Bader charges (12 atoms, 500 k-points, spin-polarised): 2.6 min on 16 vCPUs (AMD EPYC)."]}}